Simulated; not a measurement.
{"formula": "Ba2CeCu2Te5", "space_group": "C2/m", "property": "band gap", "method": {"name": "HSE06, without phonons or spin–orbit coupling", "program": "dft", "known_error": "In our tests HSE06 left no gap in two magnets that are measured to have one of about 1 eV or more."}, "notes": ["The calculation keeps the crystal's symmetry, so it could miss a gap that needs orbitals or charges to order, or atoms to pair.", "The remaining notes are on the crystal's structure and ground state.", "r²SCAN leaves the 4f electron of trivalent Ce at the Fermi level, which can make an insulator a metal. A partly filled 4f shell has several states in r²SCAN, and a calculation can end in one that is up to 0.1 eV per atom above the lowest.", "r²SCAN+rVV10 can give a metal moments that are too large, or that the real one lacks, and can choose the wrong order."], "values": {"band_gap_eV": 0.0, "sizes_of_the_largest_moments_within_atomic_spheres_μB": {"Ce": 1.0}}, "structure": {"cell": {"a": 14.872, "b": 4.489, "c": 10.314, "beta": 114.68}, "sites": [["Ba", "4i", 0.1772, 0, 0.7023], ["Ce", "2a", 0, 0, 0], ["Cu", "4i", 0.4501, 0, 0.7171], ["Te", "2d", 0, 0.5, 0.5], ["Te", "4i", 0.1482, 0, 0.3224], ["Te", "4i", 0.3769, 0, 0.066]], "relaxed_in": "r²SCAN+rVV10", "starting_structure": "a guess, made by putting other elements into another crystal's structure, and relaxing or resizing it with learned potentials"}, "ground_state": {"method": "r²SCAN+rVV10", "program": "dft", "energy_above_hull_meV_per_atom": 11, "band_gap_eV": 0.0, "band_gap_with_spin_orbit_eV": 0.0, "magnetic_order": "antiferromagnetic"}, "run_times": {"this_property": ["HSE06 single point with band energies, with its SCF unconverged (20 atoms, 18 k-points, bands at 9 k-points, spin-polarised): 5.5 min on 32 vCPUs (Intel Xeon).", "HSE06 single point with band energies, 2 runs (20 atoms, 18 k-points, bands at 9 k-points, spin-polarised): 34 min to 2.8 h each on 32 vCPUs (Intel Xeon).", "PBEsol+U single point, 2 runs (20 atoms, 6 k-points, spin-polarised): 39 s to 9.1 min each on 4 vCPUs (Intel Xeon).", "PBEsol+U search for the lowest filling of the orbitals (20 atoms, 6 k-points, spin-polarised, light settings): 4.8 min on 4 vCPUs (Intel Xeon).", "Together these used 112 vCPU-hours."]}}